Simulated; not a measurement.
{"formula": "HgCd3Te4", "space_group": "P-43m", "property": "shifts of the vibrations at Γ with pressure", "method": {"name": "harmonic modes at Γ, from force constants by displacements in r²SCAN+rVV10, in cells with 2% less and more volume, with the shape and atoms relaxed", "program": "The DFT code, with our own scripts for the modes and their slopes", "known_error": "In our tests on 14 insulators without moments, half of 62 measured slopes, all under 10 cm⁻¹ per GPa, were met within 0.4, and nine in ten within 1.1."}, "notes": ["A Grüneisen parameter is −d ln ν/d ln V, and a slope is that times the frequency over the bulk modulus, both at zero pressure and 0 K.", "Under 50 cm⁻¹ neither a Grüneisen parameter nor a slope counts as a value, since a small error in the forces can change them much.", "In our tests, two codes' Grüneisen parameters differed by up to 0.15 for lines above 170 cm⁻¹, and mostly by up to 0.4 for those from 90 to 150, and none under 90 was compared. For a line near 90 cm⁻¹ that pressure softens fast, they were −5.9 and −4.4.", "Polar modes are taken at their transverse frequencies.", "The values leave out spin–orbit coupling.", "The remaining notes are on the crystal's structure and ground state.", "The ground state's two gaps alone don't show whether spin–orbit coupling has inverted the bands.", "Without spin–orbit coupling, a narrow gap in r²SCAN+rVV10 of a compound of Sb, Te, Hg or Tl can be too wide as well as too narrow.", "With spin–orbit coupling a gap in r²SCAN+rVV10 is usually too narrow, unless the bands are inverted, so it needn't be nearer the real one than the gap without."], "values": {"highest_mode_slope_cm-1_per_GPa": 7.2, "highest_mode_gruneisen_parameter": 2.0, "least_gruneisen_parameter_of_modes_from_50_cm-1": 1.4, "modes": [{"frequency_cm-1": 21, "symmetry": "T2", "allowed_in": "Raman and infrared", "gruneisen_parameter": null, "slope_cm-1_per_GPa": null, "kinetic_energy_and_motion": "Hg 43%, Te 30%, Cd 28%"}, {"frequency_cm-1": 32, "symmetry": "T1", "allowed_in": "neither Raman nor infrared", "gruneisen_parameter": null, "slope_cm-1_per_GPa": null, "kinetic_energy_and_motion": "Cd 61%, Te 39%"}, {"frequency_cm-1": 112, "symmetry": "T2", "allowed_in": "Raman and infrared", "gruneisen_parameter": 1.5, "slope_cm-1_per_GPa": 4.0, "kinetic_energy_and_motion": "Hg 36%, Cd 34%, Te 30%; stretches Hg–Te"}, {"frequency_cm-1": 129, "symmetry": "A1", "allowed_in": "Raman", "gruneisen_parameter": 1.6, "slope_cm-1_per_GPa": 4.8, "kinetic_energy_and_motion": "Te 100%; stretches Hg–Te"}, {"frequency_cm-1": 131, "symmetry": "E", "allowed_in": "Raman", "gruneisen_parameter": 1.4, "slope_cm-1_per_GPa": 4.3, "kinetic_energy_and_motion": "Te 100%"}, {"frequency_cm-1": 135, "symmetry": "T2", "allowed_in": "Raman and infrared", "gruneisen_parameter": 1.7, "slope_cm-1_per_GPa": 5.4, "kinetic_energy_and_motion": "Cd 64%, Te 35%; stretches Cd–Te"}, {"frequency_cm-1": 147, "symmetry": "T2", "allowed_in": "Raman and infrared", "gruneisen_parameter": 2.0, "slope_cm-1_per_GPa": 6.7, "kinetic_energy_and_motion": "Te 57%, Cd 42%; stretches Cd–Te"}, {"frequency_cm-1": 149, "symmetry": "T1", "allowed_in": "neither Raman nor infrared", "gruneisen_parameter": 2.0, "slope_cm-1_per_GPa": 7.2, "kinetic_energy_and_motion": "Te 61%, Cd 39%; stretches Cd–Te"}], "bulk_modulus_GPa": 43}, "structure": {"cell": {"a": 6.519}, "sites": [["Hg", "1a", 0, 0, 0], ["Cd", "3c", 0, 0.5, 0.5], ["Te", "4e", 0.2506, 0.2506, 0.2506]], "relaxed_in": "r²SCAN+rVV10", "starting_structure": "an ordered model of a disordered alloy, made by putting other elements into a structure from the Materials Project or the Crystallography Open Database and relaxing it with the learned potential PET-OMat"}, "ground_state": {"method": "r²SCAN+rVV10", "program": "dft", "energy_above_hull_meV_per_atom": 4, "magnetic_order": "none"}, "notes_on_the_results": {"notes": ["A separate calculation of its harmonic spectrum, by frozen waves, found no imaginary mode at its own wavevectors."]}, "run_times": {"this_property": ["r²SCAN+rVV10 relaxation in a fixed cell, 3 runs (8 atoms, 128 k-points, 1 step): 10 to 12 s each on 4 vCPUs (AMD EPYC), summing to 34 s.", "r²SCAN+rVV10 finite-difference Γ-point phonons with their ground state, 4 runs (8 atoms): from 26 s (128 k-points) to 2.2 min (9×9×9 k-mesh) on 16 vCPUs (AMD EPYC), summing to 6.3 min.", "Together these used 1.7 vCPU-hours."]}}